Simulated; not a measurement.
{"formula": "BaAg2GeSe4", "space_group": "I222", "property": "band gap under pressure", "method": {"name": "r²SCAN+rVV10, from cells of slightly less and more volume with the shape and atoms relaxed, at 0 K", "program": "dft", "known_error": "In our tests of r²SCAN on nine mostly stiff crystals without moments, the gap's dE/d ln V was on average 1.0 eV from the measured one and its dE/dP 7 meV per GPa, though a soft crystal's error per GPa can be many times that."}, "notes": ["The remaining notes are on the crystal's structure and ground state.", "r²SCAN+rVV10 puts Cu's and Ag's filled d levels too high, so such a compound's gap is typically 0.6 to 1.1 eV too narrow, and can close."], "values": {"gap_slope_with_pressure_meV_per_GPa": -61.4, "gap_slope_with_log_volume_eV": 2.29, "least_direct_gap_slope_with_log_volume_eV": 2.29, "hydrostatic_bulk_modulus_GPa": 37.4}, "structure": {"cell": {"a": 7.05, "b": 7.276, "c": 8.221}, "sites": [["Ag", "4i", 0, 0, 0.3148], ["Ba", "2b", 0.5, 0, 0], ["Ge", "2d", 0, 0.5, 0], ["Se", "8k", 0.1927, 0.3081, 0.8377]], "relaxed_in": "r²SCAN+rVV10", "starting_structure": "a measured one from the Crystallography Open Database"}, "ground_state": {"method": "r²SCAN+rVV10", "program": "dft", "energy_above_hull_meV_per_atom": 0, "band_gap_eV": 0.39, "magnetic_order": "none"}, "notes_on_the_results": {"notes": ["With 1% less and more volume (steps of 0.01 in ln V), and the shape and atoms relaxed, the pressure changes by +0.38 and −0.36 GPa, which is a bulk modulus of 37.4 GPa. Each 1% of volume changes a by −0.01%, b by 0.49% and c by 0.52%.", "The r²SCAN+rVV10 gap changes by −22 meV when squeezed and by +24 meV when stretched, so dE/d ln V is 2.29 eV and dE/dP is −61.4 meV per GPa.", "The gap stays direct, so the least direct gap has nearly the same slope."]}, "run_times": {"this_property": ["r²SCAN+rVV10 relaxation in a fixed cell, 6 runs (8 atoms, 192 k-points): from 8 s (1 step) to 20 s (5 steps) on 16 vCPUs (AMD EPYC), summing to 83 s.", "r²SCAN+rVV10 single point with band energies, 3 runs (8 atoms, 108 k-points, bands at 37 k-points): 17 to 26 s each on 4 vCPUs (AMD EPYC), summing to 64 s.", "Together these used 26 vCPU-minutes."]}}